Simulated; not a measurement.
{"formula": "LaCo3Zn2", "space_group": "P6/mmm", "property": "Bader charges", "method": {"name": "r²SCAN, with Bader's analysis of the density", "program": "our DFT code", "known_error": "In our tests on over 100 crystals, our DFT code's and VASP's mean charges of an element differed by 0.01 e in the median, and by about 0.3 e at most, in perchlorates, where our DFT code's match a calculation with all the electrons."}, "notes": ["A Bader charge is not an oxidation state: in a salt it's usually smaller, and in an alloy it also counts how the atoms share the space.", "Our own script averages the atoms' charges, and gives any maximum of the density on a bond between two like atoms of a non-metal or metalloid to those atoms.", "Electrons between the atoms, as in an electride, count as an atom's unless the density has a maximum there.", "The remaining notes are on the crystal's structure and ground state.", "r²SCAN puts the magnetic metals Cr, Fe and Co too low in energy beside many of their compounds, so one that has been made can seem unstable, most of all where that element is among its competing phases.", "r²SCAN can give a metal moments that are too large, or that the real one lacks, and can choose the wrong order."], "structure": {"cell": {"a": 5.128, "c": 4.139}, "sites": [["La", "1a", 0, 0, 0], ["Co", "3g", 0.5, 0, 0.5], ["Zn", "2c", "1/3", "2/3", 0]], "relaxed_in": "r²SCAN", "starting_structure": "a calculated one from the Alexandria database"}, "values": {"mean_charges_e": {"La": 1.42, "Co": -0.32, "Zn": -0.23}, "mean_basin_volumes_Å3": {"La": 20.4, "Co": 15.3, "Zn": 14.0}}, "ground_state": {"method": "r²SCAN", "program": "our DFT code", "energy_above_hull_meV_per_atom": 99, "magnetic_order": "ferromagnetic"}, "run_times": {"this_property": ["Our DFT code, r²SCAN single point with Bader charges (6 atoms, 1,200 k-points, spin-polarised): 46 s on 4 vCPUs (AMD EPYC)."]}}